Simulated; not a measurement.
{"series": "Guests put into the same voids of amorphous Ta₇₅Si₂₅", "what_changes": "the guest", "about": "These values are gathered from the members' own records, and the series may have further members that aren't given here. A pair of members is compared in the methods that have both. The methods disagree on it if two put it in opposite orders, each by more than any stated margin, and it's otherwise too close to tell if one is within that margin. Signs are counted likewise. A percentage is null where the mean size is within the margin. Agreement between methods doesn't show that they're right.", "quantities": [{"quantity": "the mean solution energy of an extra atom that was put into a void, against its element, in eV", "methods_and_checks": ["Plane-wave PAW DFT, on paths that a learned potential proposed, in cells of 100 to 120 atoms that learned potentials quenched. The other methods are single points on them, and PBEsol's and RPBE's are scaled to their own volumes. This missed its check. It rests on three loose measurements of Cu's activation energy, with a mark of 25% on average. The last probably includes the energy of solution, and our mean top over the element is 58% under it. We found no value that we could use for amorphous Ta–N, Ta–Si–N, Ti–Si–N, W–N or a carbide. In 32 scored cases in metallic glasses the same barrier was on average 53% off, and too low in all. So these single hops' barriers and rates shouldn't be taken for those of long-range diffusion. No solution energy was checked. Sites differ, so in nitrides and carbides a case's mean solution energy has a standard error of about 0.24 eV (34% of its typical size), and its mean barrier one of 0.23 eV (18%). In other hosts those are 0.16 eV (26%) and 0.18 eV (16%)."], "members": [{"member": "Li", "r²SCAN": 1.42, "PBEsol": 1.36, "RPBE": 1.37}, {"member": "Be", "r²SCAN": 0.13, "PBEsol": 0.12, "RPBE": 0.12}, {"member": "B", "r²SCAN": -0.7, "PBEsol": -0.74, "RPBE": -0.63}, {"member": "Na", "note": "In 4 of 6 places it took a host atom's site.", "r²SCAN": 4.15, "PBEsol": 4.15, "RPBE": 4.11}, {"member": "Mg", "note": "In 2 of 6 places it took a host atom's site. Its record has doubts on 1 of 6 places.", "r²SCAN": 2.47, "PBEsol": 2.44, "RPBE": 2.37}, {"member": "Al", "note": "In 1 of 6 places it took a host atom's site.", "r²SCAN": 0.96, "PBEsol": 1.0, "RPBE": 0.95}, {"member": "Si", "note": "In 1 of 6 places it took a host atom's site.", "r²SCAN": 0.04, "PBEsol": -0.15, "RPBE": 0.04}, {"member": "P", "note": "In 1 of 6 places it took a host atom's site. Its record has doubts on 2 of 6 places.", "r²SCAN": -1.17, "PBEsol": -1.29, "RPBE": -0.97}, {"member": "K", "note": "In 4 of 6 places it took a host atom's site.", "r²SCAN": 6.31, "PBEsol": 6.1, "RPBE": 6.38}, {"member": "Ti", "note": "In 3 of 6 places it took a host atom's site.", "r²SCAN": 0.98, "PBEsol": 0.88, "RPBE": 0.94}, {"member": "Cr"}, {"member": "Mn"}, {"member": "Fe"}, {"member": "Co"}, {"member": "Ni"}, {"member": "Cu", "note": "Its record has doubts on 1 of 6 places.", "r²SCAN": 0.76, "PBEsol": 0.71, "RPBE": 0.8}, {"member": "Zn", "note": "Its record has doubts on 1 of 6 places.", "r²SCAN": 1.21, "RPBE": 1.28}, {"member": "Ga", "note": "In 1 of 6 places it took a host atom's site. Its record has doubts on 1 of 6 places.", "r²SCAN": 0.89, "PBEsol": 0.8, "RPBE": 0.98}, {"member": "Ge", "note": "In 2 of 6 places it took a host atom's site.", "r²SCAN": 0.77, "PBEsol": 0.58, "RPBE": 0.78}, {"member": "Y", "note": "In 2 of 6 places it took a host atom's site.", "r²SCAN": 3.08, "PBEsol": 2.79, "RPBE": 2.82}, {"member": "Zr", "note": "In 4 of 6 places it took a host atom's site.", "r²SCAN": 1.63, "PBEsol": 1.5, "RPBE": 1.49}, {"member": "Nb", "note": "In 2 of 6 places it took a host atom's site. Its record has doubts on 2 of 6 places.", "r²SCAN": 1.31, "PBEsol": 1.25, "RPBE": 1.25}, {"member": "Mo", "note": "In 1 of 6 places it took a host atom's site.", "r²SCAN": 1.18, "PBEsol": 1.11, "RPBE": 1.06}, {"member": "Ru", "note": "Its record has doubts on 1 of 6 places.", "r²SCAN": 0.3, "PBEsol": 0.34, "RPBE": 0.27}, {"member": "Rh", "r²SCAN": -0.12, "PBEsol": -0.13, "RPBE": -0.13}, {"member": "Pd", "note": "In 1 of 6 places it took a host atom's site.", "r²SCAN": 0.59, "PBEsol": 0.44, "RPBE": 0.52}, {"member": "Ag", "note": "In 2 of 6 places it took a host atom's site. Its record has doubts on 2 of 6 places.", "r²SCAN": 2.4, "PBEsol": 2.16, "RPBE": 2.28}, {"member": "In", "note": "In 4 of 6 places it took a host atom's site. Its record has doubts on 1 of 6 places.", "PBEsol": 2.46, "RPBE": 2.67}, {"member": "Sn", "note": "In 4 of 6 places it took a host atom's site.", "r²SCAN": 1.87, "PBEsol": 1.77, "RPBE": 1.91}, {"member": "Sb", "note": "In 3 of 6 places it took a host atom's site. Its record has doubts on 1 of 6 places.", "r²SCAN": 1.81, "PBEsol": 1.62, "RPBE": 1.83}, {"member": "La", "note": "In 5 of 6 places it took a host atom's site. Its record has doubts on 1 of 6 places.", "r²SCAN": 3.23, "PBEsol": 2.89, "RPBE": 2.99}, {"member": "Hf", "note": "In 4 of 6 places it took a host atom's site.", "r²SCAN": 1.7, "PBEsol": 1.62, "RPBE": 1.61}, {"member": "Ta", "note": "In 3 of 6 places it took a host atom's site. Its record has doubts on 1 of 6 places.", "r²SCAN": 1.5, "PBEsol": 1.47, "RPBE": 1.43}, {"member": "W", "note": "In 2 of 6 places it took a host atom's site.", "r²SCAN": 1.5, "PBEsol": 1.43, "RPBE": 1.38}, {"member": "Re", "note": "Its record has doubts on 1 of 6 places.", "r²SCAN": 1.06, "PBEsol": 1.09, "RPBE": 1.02}, {"member": "Ir", "r²SCAN": -0.2, "PBEsol": -0.11, "RPBE": -0.18}, {"member": "Pt", "note": "In 1 of 6 places it took a host atom's site.", "r²SCAN": -0.16, "PBEsol": -0.15, "RPBE": -0.16}, {"member": "Au", "note": "In 2 of 6 places it took a host atom's site. Its record has doubts on 1 of 6 places.", "r²SCAN": 1.4, "PBEsol": 1.24, "RPBE": 1.34}, {"member": "Bi", "note": "In 5 of 6 places it took a host atom's site. Its record has doubts on 1 of 6 places.", "r²SCAN": 2.91, "PBEsol": 2.65, "RPBE": 2.93}]}, {"quantity": "the mean barrier of the lowest single hop that was found from where it came to rest, in eV", "methods_and_checks": ["Plane-wave PAW DFT, on paths that a learned potential proposed, in cells of 100 to 120 atoms that learned potentials quenched. The other methods are single points on them, and PBEsol's and RPBE's are scaled to their own volumes. This missed its check. It rests on three loose measurements of Cu's activation energy, with a mark of 25% on average. The last probably includes the energy of solution, and our mean top over the element is 58% under it. We found no value that we could use for amorphous Ta–N, Ta–Si–N, Ti–Si–N, W–N or a carbide. In 32 scored cases in metallic glasses the same barrier was on average 53% off, and too low in all. So these single hops' barriers and rates shouldn't be taken for those of long-range diffusion. No solution energy was checked. Sites differ, so in nitrides and carbides a case's mean solution energy has a standard error of about 0.24 eV (34% of its typical size), and its mean barrier one of 0.23 eV (18%). In other hosts those are 0.16 eV (26%) and 0.18 eV (16%)."], "members": [{"member": "Li", "r²SCAN": 0.85, "PBEsol": 0.81, "RPBE": 0.78}, {"member": "Be", "r²SCAN": 1.18, "PBEsol": 1.12, "RPBE": 1.12}, {"member": "B", "r²SCAN": 1.44, "PBEsol": 1.39, "RPBE": 1.3}, {"member": "Na", "note": "In 4 of 6 places it took a host atom's site.", "PBEsol": 1.06, "RPBE": 1.02}, {"member": "Mg", "note": "In 2 of 6 places it took a host atom's site. Its record has doubts on 1 of 6 places.", "PBEsol": 0.95, "RPBE": 0.98}, {"member": "Al", "note": "In 1 of 6 places it took a host atom's site.", "r²SCAN": 0.84, "PBEsol": 0.75, "RPBE": 0.76}, {"member": "Si", "note": "In 1 of 6 places it took a host atom's site.", "r²SCAN": 1.01, "PBEsol": 0.96, "RPBE": 0.94}, {"member": "P", "note": "In 1 of 6 places it took a host atom's site. Its record has doubts on 2 of 6 places.", "PBEsol": 1.39, "RPBE": 1.32}, {"member": "K", "note": "In 4 of 6 places it took a host atom's site.", "r²SCAN": 1.68, "PBEsol": 1.57, "RPBE": 1.64}, {"member": "Ti", "note": "In 3 of 6 places it took a host atom's site.", "r²SCAN": 1.31, "PBEsol": 1.22, "RPBE": 1.2}, {"member": "Cr"}, {"member": "Mn"}, {"member": "Fe"}, {"member": "Co"}, {"member": "Ni"}, {"member": "Cu", "note": "Its record has doubts on 1 of 6 places.", "r²SCAN": 0.97, "RPBE": 0.87}, {"member": "Zn", "note": "Its record has doubts on 1 of 6 places.", "r²SCAN": 0.73, "PBEsol": 0.72, "RPBE": 0.67}, {"member": "Ga", "note": "In 1 of 6 places it took a host atom's site. Its record has doubts on 1 of 6 places.", "r²SCAN": 0.8, "PBEsol": 0.76, "RPBE": 0.74}, {"member": "Ge", "note": "In 2 of 6 places it took a host atom's site.", "r²SCAN": 0.81, "PBEsol": 0.72, "RPBE": 0.73}, {"member": "Y", "note": "In 2 of 6 places it took a host atom's site.", "r²SCAN": 2.14, "PBEsol": 2.01, "RPBE": 2.01}, {"member": "Zr", "note": "In 4 of 6 places it took a host atom's site.", "r²SCAN": 2.09, "PBEsol": 2.03, "RPBE": 1.93}, {"member": "Nb", "note": "In 2 of 6 places it took a host atom's site. Its record has doubts on 2 of 6 places.", "r²SCAN": 1.43, "PBEsol": 1.33, "RPBE": 1.27}, {"member": "Mo", "note": "In 1 of 6 places it took a host atom's site.", "r²SCAN": 1.34, "PBEsol": 1.26, "RPBE": 1.26}, {"member": "Ru", "note": "Its record has doubts on 1 of 6 places.", "r²SCAN": 1.07, "PBEsol": 0.99, "RPBE": 0.97}, {"member": "Rh", "r²SCAN": 1.11, "PBEsol": 1.08, "RPBE": 1.03}, {"member": "Pd", "note": "In 1 of 6 places it took a host atom's site.", "PBEsol": 1.08}, {"member": "Ag", "note": "In 2 of 6 places it took a host atom's site. Its record has doubts on 2 of 6 places.", "r²SCAN": 1.1, "PBEsol": 1.03, "RPBE": 1.01}, {"member": "In", "note": "In 4 of 6 places it took a host atom's site. Its record has doubts on 1 of 6 places.", "r²SCAN": 1.2, "PBEsol": 1.18, "RPBE": 1.12}, {"member": "Sn", "note": "In 4 of 6 places it took a host atom's site.", "r²SCAN": 1.83, "PBEsol": 1.7, "RPBE": 1.64}, {"member": "Sb", "note": "In 3 of 6 places it took a host atom's site. Its record has doubts on 1 of 6 places.", "PBEsol": 1.74, "RPBE": 1.63}, {"member": "La", "note": "In 5 of 6 places it took a host atom's site. Its record has doubts on 1 of 6 places.", "r²SCAN": 2.27, "PBEsol": 2.22, "RPBE": 2.16}, {"member": "Hf", "note": "In 4 of 6 places it took a host atom's site.", "r²SCAN": 1.73, "PBEsol": 1.58, "RPBE": 1.57}, {"member": "Ta", "note": "In 3 of 6 places it took a host atom's site. Its record has doubts on 1 of 6 places.", "r²SCAN": 1.63, "PBEsol": 1.56, "RPBE": 1.51}, {"member": "W", "note": "In 2 of 6 places it took a host atom's site.", "r²SCAN": 1.32, "PBEsol": 1.26, "RPBE": 1.24}, {"member": "Re", "note": "Its record has doubts on 1 of 6 places.", "r²SCAN": 1.03, "PBEsol": 0.97, "RPBE": 0.95}, {"member": "Ir", "PBEsol": 1.1, "RPBE": 1.05}, {"member": "Pt", "note": "In 1 of 6 places it took a host atom's site.", "r²SCAN": 1.17, "PBEsol": 1.14, "RPBE": 1.07}, {"member": "Au", "note": "In 2 of 6 places it took a host atom's site. Its record has doubts on 1 of 6 places.", "r²SCAN": 1.18, "RPBE": 1.06}, {"member": "Bi", "note": "In 5 of 6 places it took a host atom's site. Its record has doubts on 1 of 6 places.", "r²SCAN": 2.22, "PBEsol": 2.15, "RPBE": 2.0}]}, {"quantity": "the mean energy at that hop's top, against the guest's element, in eV", "methods_and_checks": ["Plane-wave PAW DFT, on paths that a learned potential proposed, in cells of 100 to 120 atoms that learned potentials quenched. The other methods are single points on them, and PBEsol's and RPBE's are scaled to their own volumes. This missed its check. It rests on three loose measurements of Cu's activation energy, with a mark of 25% on average. The last probably includes the energy of solution, and our mean top over the element is 58% under it. We found no value that we could use for amorphous Ta–N, Ta–Si–N, Ti–Si–N, W–N or a carbide. In 32 scored cases in metallic glasses the same barrier was on average 53% off, and too low in all. So these single hops' barriers and rates shouldn't be taken for those of long-range diffusion. No solution energy was checked. Sites differ, so in nitrides and carbides a case's mean solution energy has a standard error of about 0.24 eV (34% of its typical size), and its mean barrier one of 0.23 eV (18%). In other hosts those are 0.16 eV (26%) and 0.18 eV (16%)."]}]}